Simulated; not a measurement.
{"formula": "HfMo2O8", "space_group": "C2/c", "property": "orbital make-up of the electronic states", "method": {"name": "r²SCAN, with Löwdin's projections of the states", "program": "our DFT code", "known_error": "In our tests on 61 crystals, our DFT code and VASP agreed within 0.05 eV on a centre and 1 point on a share nine times in ten, but another choice of orbitals often changes a share by 10 to 60% of itself, and typically moves a centre by 0.1 eV, or by 0.3 for an early metal's d and 0.7 for a metal's p."}, "notes": ["Our DFT code projects the states on free atoms' orbitals, made orthogonal by Löwdin's method, and our own script averages over energy, so counts and shares are approximate.", "A shell's centre is the mean energy of the middle 80% of its filled states, over all its element's atoms, and its marks are the means around their 10% and 90% points. Its count includes its share of the bonds, so a formally empty shell has one too.", "What a shell has below the lowest energy that is counted, as in the 2s bands of N, O and F, is left out, so its count can be short.", "Energies are from the valence-band top, and states are counted down to −12 eV. A shell may have gaps between its marks, so its centre is a mean and needn't be a level. Weight in a distant band can pull a mark far out, and the centre too.", "The shares of the highest filled and the lowest empty state are means over any states that are degenerate with them. Those within 0.3 eV can differ, since a flatter band nearby can outweigh that state.", "The rest of the states lies in shells that aren't named, such as most elements' outer s, or in no orbital, as between the atoms. Most metals' empty p shells aren't projected on, so their neighbours' counts and shares take in part of that weight.", "These states are calculated without spin–orbit coupling, which would split Hf 5d.", "The remaining notes are on the crystal's structure and ground state.", "In a wide-gap oxide of Ti, V, Nb, Ta, Mo or W, the gap in r²SCAN is typically 0 to 15% below the measured edge of absorption, by our tests."], "structure": {"cell": {"a": 11.455, "b": 7.881, "c": 7.444, "beta": 122.29}, "sites": [["Hf", "4e", 0, 0.0192, 0.25], ["Mo", "8f", 0.2179, 0.2781, 0.7577], ["O", "8f", 0.093, 0.1127, 0.5799], ["O", "8f", 0.1334, 0.4629, 0.6639], ["O", "8f", 0.1451, 0.2034, 0.2872], ["O", "8f", 0.1533, 0.1644, 0.9381]], "relaxed_in": "r²SCAN", "starting_structure": "a calculated one from the Materials Project"}, "values": {"filled_shells": {"Hf 5d": {"electrons_per_atom": 1.6, "centre_eV": -3.25, "lower_mark_eV": -5.2, "upper_mark_eV": -1.1}, "Mo 4d": {"electrons_per_atom": 3.3, "centre_eV": -3.81, "lower_mark_eV": -5.2, "upper_mark_eV": -2.0}, "O 2p": {"electrons_per_atom": 4.7, "centre_eV": -2.18, "lower_mark_eV": -4.7, "upper_mark_eV": -0.4}}, "shares_within_0.3_eV_of_the_valence_band_top_percent": {"O 2p": 96, "Mo 4d": 1, "Hf 5d": 1, "the rest": 2}, "shares_within_0.3_eV_of_the_conduction_band_bottom_percent": {"Mo 4d": 61, "O 2p": 27, "Hf 5d": 6, "the rest": 5}, "shares_of_the_highest_filled_state_percent": {"O 2p": 97, "Mo 4d": 1, "the rest": 2}, "shares_of_the_lowest_empty_state_percent": {"Mo 4d": 62, "O 2p": 24, "Hf 5d": 9, "the rest": 6}}, "ground_state": {"method": "r²SCAN", "program": "our DFT code", "energy_above_hull_meV_per_atom": 0, "magnetic_order": "none"}, "run_times": {"this_property": ["Our DFT code, r²SCAN single point with density of states (22 atoms, 4×4×4 k-mesh, 9×9×9 k-mesh for the density of states): 58 s on 16 vCPUs (Intel Xeon)."]}}